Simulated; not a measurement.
{"formula": "Y2PtSi", "space_group": "Amm2", "property": "relaxed structure and formation energy", "method": {"name": "r²SCAN", "program": "dft", "known_error": "On alloys and other crystals with few anions or none in our tests, it missed measured formation enthalpies by 0.05 eV per atom and volumes by 1.5% on average. Its competing phases and elements may have used one too. Put on one zero, their energies agreed within 0.13 meV per atom in nine of ten, but about one magnetic run in fifty ended in another state."}, "notes": ["A learned potential took the relaxation's first steps, and DFT finished it. No distortion of lower symmetry was looked for, except any that an order of spins or orbitals brings, so the crystal may be unstable against one.", "The values with spin–orbit coupling rest on a further run, with no atom moved. All the others leave it out.", "The hull is built from a list of measured and predicted phases of these elements, in the same method. Most of those were relaxed by a learned potential and then loosely by DFT, which in a few left the potential's cell as it was.", "In our tests the cohesive energies of 22 transition metals missed by 0.4 eV per atom on average, and a compound carries its elements' errors in proportion.", "The states at the Fermi level are averaged over about 0.1 eV.", "A label such as Y1 counts that element's sites, in the structure's order.", "The formation energy is relative to hcp Y (ferromagnetic in r²SCAN, unlike the real metal; the moments lower that metal by about 40 meV per Y atom), fcc Pt and diamond Si.", "Our list of phases has no other structure of this formula, so none was compared."], "values": {"formation_energy_eV_per_atom": -1.121, "energy_above_hull_meV_per_atom": 5, "cohesive_energy_eV_per_atom": 5.77, "band_gap_eV": 0.0, "states_at_fermi_level_per_eV_per_atom": 0.54, "unenhanced_sommerfeld_coefficient_mJ_per_K2_per_mol_of_atoms": 1.28, "density_g_per_cm3": 7.46, "volume_Å3_per_atom": 22.33, "magnetic_order": "none", "formation_energy_with_spin_orbit_eV_per_atom": -1.113, "band_gap_with_spin_orbit_eV": 0.0, "states_at_fermi_level_with_spin_orbit_per_eV_per_atom": 0.56, "dimensions_of_bonding": 3, "is_polar": true, "nearest_neighbours_Å": {"Pt–Si": 2.65, "Y–Pt": 2.96, "Y–Si": 2.97}, "neighbours": {"Y1": "4 Si at 2.97 Å, 3 Pt (1 at 3.04 and 2 at 3.07 Å) and 6 Y (2 at 3.67 and 4 at 3.73 Å)", "Y2": "4 Pt at 2.96 Å, 3 Si (2 at 3.05 and 1 at 3.07 Å) and 6 Y (2 at 3.67 and 4 at 3.73 Å)", "Pt": "2 Si at 2.65 Å (104° apart) and 7 Y (4 at 2.96, 1 at 3.04 and 2 at 3.07 Å)", "Si": "2 Pt at 2.65 Å (104° apart) and 7 Y (4 at 2.97, 2 at 3.05 and 1 at 3.07 Å)"}, "shortest_distances_of_other_pairs_Å": {"Pt–Pt": 3.98, "Si–Si": 3.98}, "lowest_mixture_of_other_formulas": [{"formula": "YPt", "space_group": "Pnma", "share_of_atoms": 0.5, "formation_energy_eV_per_atom": -1.351, "structure_is_from": "the Materials Project"}, {"formula": "YSi", "space_group": "Cmcm", "share_of_atoms": 0.5, "formation_energy_eV_per_atom": -0.9, "structure_is_from": "the Materials Project"}], "energy_above_that_mixture_meV_per_atom": 5}, "structure": {"cell": {"a": 4.169, "b": 3.984, "c": 10.755}, "sites": [["Y", "2a", 0, 0, 0], ["Y", "2b", 0.5, 0, 0.2805], ["Pt", "2a", 0, 0, 0.7174], ["Si", "2b", 0.5, 0, 0.566]], "relaxed_in": "r²SCAN", "before_relaxation": {"source": "a calculated one from the Alexandria database", "space_group": "Amm2", "cell": {"a": 4.176, "b": 4.007, "c": 10.743}, "sites": [["Y", "2a", 0, 0, 0], ["Y", "2b", 0.5, 0, 0.2825], ["Pt", "2a", 0, 0, 0.7177], ["Si", "2b", 0.5, 0, 0.5661]]}}, "notes_on_the_results": {"notes": ["The relaxed crystal is itself among the listed phases, one from Alexandria.", "No lower state came from starting with parallel or opposed spins."]}, "run_times": {"relaxation_and_ground_state": ["The learned potential PET-MAD, first guess at the structure, which DFT may not use (4 atoms): 8 s on 4 vCPUs (AMD EPYC).", "r²SCAN single point, 9 runs: from 9 s (4 atoms, 120 k-points, spin-polarised) to 26 s (8 atoms, 210 k-points, spin-polarised, light settings) on 4 vCPUs (AMD EPYC), summing to 2.0 min.", "r²SCAN single point, 2 runs (8 atoms, 270 k-points, spin-polarised, light settings): 13 to 14 s each on 16 vCPUs (AMD EPYC).", "r²SCAN relaxation (4 atoms, 400 k-points, 6 steps): 14 s on 4 vCPUs (AMD EPYC).", "r²SCAN relaxation (4 atoms, 2,352 k-points, 5 steps): 23 s on 16 vCPUs (AMD EPYC).", "r²SCAN single point with band energies (4 atoms, 480 k-points, bands at 375 k-points): 27 s on 4 vCPUs (AMD EPYC).", "r²SCAN single point with density of states (4 atoms, 1,890 k-points): 26 s on 4 vCPUs (AMD EPYC).", "r²SCAN+SOC single point with density of states (4 atoms, 1,890 k-points): 31 s on 16 vCPUs (AMD EPYC).", "Together these used 35 vCPU-minutes."]}}